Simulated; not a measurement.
{"material": "amorphous Ga₇₅Fe₁₈.₈Co₆.₂", "nominal_atomic_percent": {"Co": 6.2, "Fe": 18.8, "Ga": 75.0}, "how_its_cells_were_made": "The learned potential PET-OMat-S 1.0 cooled 6 melts of about 101 atoms (starting temperature 1000 to 1200 K) at 8.2 to 27 K/ps, with its pressure corrected to DFT's, to 45% of their starting temperature, and then to 300 K in a few ps. VASP, in r²SCAN at one k-point, with collinear spin from a ferromagnetic start, then relaxed each glass's atoms and volume at 0 K. So fast a quench leaves more disorder than a real glass has, and the composition may really crystallise or unmix.", "cell": "Number 3 of 5. One cell's values scatter about the glass's.", "atoms_in_the_cell": {"Co": 6, "Fe": 19, "Ga": 76}, "structure": {"method": "A learned potential's quench, relaxed in r²SCAN by VASP.", "cubic_cell_side_angstrom": 11.59, "positions_angstrom": {"Co": [[7.65, 2.1, 4.22], [2.22, 8.55, 1.74], [4.62, 0.1, 6.89], [5.98, 5.88, 3.56], [0.42, 6.28, 9.85], [6.56, 9.91, 3.63]], "Fe": [[11.27, 0.18, 10.95], [8.06, 3.1, 6.89], [9.02, 9.26, 2.65], [1.39, 2.77, 7.24], [3.1, 4.63, 7.0], [11.28, 0.06, 6.4], [2.84, 8.71, 4.43], [11.17, 5.3, 3.65], [10.03, 7.11, 0.04], [3.96, 10.44, 0.05], [6.94, 10.38, 1.24], [4.33, 8.42, 9.16], [8.44, 3.84, 0.04], [8.84, 7.57, 7.08], [0.42, 10.72, 8.85], [10.31, 1.21, 4.11], [5.33, 6.6, 10.33], [7.4, 0.3, 8.1], [2.99, 5.81, 0.82]], "Ga": [[5.4, 1.48, 8.84], [0.06, 6.81, 7.42], [10.04, 6.38, 5.38], [3.43, 0.6, 2.02], [3.59, 2.24, 6.21], [8.36, 8.7, 0.29], [11.31, 9.06, 1.72], [11.58, 2.95, 2.86], [1.01, 7.32, 3.55], [8.22, 9.71, 7.74], [10.73, 9.25, 7.23], [0.9, 2.16, 0.26], [9.85, 7.05, 2.76], [9.35, 11.18, 0.83], [9.85, 2.05, 11.18], [10.76, 9.36, 10.51], [0.76, 4.5, 8.53], [4.58, 6.58, 7.47], [3.21, 2.92, 8.92], [7.59, 4.88, 2.17], [6.82, 7.47, 8.53], [10.15, 4.81, 1.51], [1.54, 10.38, 0.1], [11.56, 0.47, 2.01], [7.15, 7.76, 2.74], [6.86, 6.69, 5.88], [7.72, 6.28, 11.17], [1.2, 9.9, 5.63], [0.91, 7.17, 0.37], [8.43, 8.81, 5.0], [0.74, 1.56, 9.2], [9.75, 7.22, 9.25], [3.52, 3.29, 1.27], [6.59, 10.77, 5.85], [9.8, 0.13, 8.72], [5.41, 6.19, 1.19], [5.66, 10.28, 8.55], [1.83, 4.84, 2.81], [8.14, 2.49, 9.25], [8.7, 2.3, 2.07], [4.2, 10.82, 4.69], [8.34, 11.52, 3.37], [10.53, 2.69, 7.13], [3.51, 8.01, 11.46], [3.64, 6.81, 3.01], [4.18, 4.39, 10.73], [6.18, 1.76, 6.09], [1.27, 4.55, 11.37], [9.62, 3.58, 4.64], [0.89, 1.78, 5.11], [8.65, 5.24, 7.5], [6.59, 4.44, 9.84], [8.86, 0.87, 6.09], [4.53, 9.49, 2.26], [2.99, 10.52, 9.24], [5.6, 0.62, 0.38], [0.76, 4.61, 5.7], [1.37, 8.42, 9.06], [3.74, 9.2, 6.78], [6.21, 2.97, 0.45], [3.21, 1.14, 10.9], [7.52, 11.31, 10.44], [2.41, 6.79, 5.85], [2.95, 2.53, 3.67], [10.62, 10.37, 4.18], [5.92, 8.91, 11.02], [5.94, 0.66, 3.06], [2.15, 0.29, 7.21], [10.25, 4.82, 10.43], [7.12, 4.33, 4.96], [5.64, 3.25, 3.08], [4.14, 4.73, 4.76], [1.85, 10.48, 3.06], [5.61, 4.09, 7.42], [5.21, 8.12, 4.6], [2.83, 6.22, 9.37]]}}, "density": {"method": "The volume that VASP's r²SCAN gave after the learned potential's quench.", "known_error": "Against 31 measured amorphous metals it was 3% high on average, and its root-mean-square error in a change was 9%.", "g_per_cm3": 7.16}}